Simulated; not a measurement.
{"formula": "K4BaU3O12", "space_group": "Im-3m", "property": "electric field gradients and quadrupole couplings", "method": {"name": "r²SCAN", "program": "dft", "known_error": "In our tests on 74 crystals, 83 quadrupole couplings of various elements lay typically 10% from the measured ones, and within 25% four times in five, though small ones can be far off."}, "notes": ["The gradients are for atoms at rest. Vzz is the tensor's principal value of largest size. A coupling is the size of eQVzz/h, for the isotope's tabulated quadrupole moment Q (Stone, IAEA, INDC(NDS)-0833, 2021). A site's number counts its element's sites in the structure's order. The gradients are calculated with harder PAW data than usual, which can change the gradients at elements other than U by about a tenth.", "Spin–orbit coupling is left out, which can move the gradients at and beside U. In our tests it moved some heavy elements' by next to nothing, and Bi's in Bi₂Se₃ by over half.", "The remaining notes are on the crystal's structure and ground state.", "A real form can lie above another if it is made at high pressure or temperature. DFT can also misrank two forms, as r²SCAN puts rutile above anatase, and hcp Co above bcc.", "Where empty 5f levels set the gap, that in r²SCAN can be far narrower than a hybrid functional's, and we haven't tested it against measurement.", "With spin–orbit coupling a gap in r²SCAN is usually too narrow, so it needn't be nearer the real one than the gap without."], "caution": "The crystal's structure or ground state is in some doubt; see the notes after the results.", "structure": {"cell": {"a": 8.825}, "sites": [["K", "8c", 0.25, 0.25, 0.25], ["Ba", "2a", 0, 0, 0], ["U", "6b", 0, 0.5, 0.5], ["O", "12d", 0.25, 0, 0.5], ["O", "12e", 0.2841, 0, 0]], "relaxed_in": "r²SCAN", "starting_structure": "a calculated one from the Materials Project"}, "values": {"sites": {"K": {"Vzz_1e21_V_per_m2": 1.56, "asymmetry": 0.0, "isotope": "39K", "quadrupole_coupling_size_MHz": 2.28, "highest_NQR_line_MHz": 1.14}, "Ba": {"Vzz_1e21_V_per_m2": 0.0}, "U": {"Vzz_1e21_V_per_m2": 43.9, "asymmetry": 0.0, "Vzz_axis": "along ⟨100⟩ (towards a neighbouring O)"}, "O1": {"Vzz_1e21_V_per_m2": 2.13, "asymmetry": 0.0, "isotope": "17O", "quadrupole_coupling_size_MHz": 1.32, "highest_NQR_line_MHz": 0.395}, "O2": {"Vzz_1e21_V_per_m2": 0.96, "asymmetry": 0.0, "isotope": "17O", "quadrupole_coupling_size_MHz": 0.592, "highest_NQR_line_MHz": 0.178}}}, "ground_state": {"method": "r²SCAN", "program": "dft", "energy_above_hull_meV_per_atom": 35, "magnetic_order": "none"}, "notes_on_the_results": {"notes": ["Among the atoms of U, Vzz lies along 3 different directions.", "The remaining notes are on the crystal's structure and ground state.", "Another structure of this formula, one from the Materials Project in space group R-3m, lies 27 meV per atom below the crystal."]}, "run_times": {"this_property": ["r²SCAN single point with electric field gradients (20 atoms, 5×5×5 k-mesh, 800 eV cutoff): 64 s on 4 vCPUs (AMD EPYC)."]}}